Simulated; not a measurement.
{"material": "amorphous La₅₃Ti₃₅Y₁₂ oxide", "family": "amorphous high-κ oxides", "design": {"base": "La", "second": "Ti", "second_percent": 35, "third": "Y", "third_percent": 12, "fourth": null, "fourth_percent": 0, "nitrogen": 0}, "nominal_atomic_percent": {"La": 19.81, "O": 62.62, "Ti": 13.08, "Y": 4.49}, "method": "One cell of this glass, which learned potentials quenched from the melt and DFT then relaxed. One cell's values scatter about the glass's. Springs kept the hot anions from pairing. So fast a quench leaves more disorder than a real glass has, and the composition may really crystallise or unmix. VASP then calculated the cells in r²SCAN+rVV10 at one k-point, without spin. A learned potential proposes how the ions follow a strain or a field, and directions in which it slides are pinned. That can leave one cell's modulus a fifth too high. The moduli are Voigt's averages, an upper bound. Neighbours are counted within 1.32 times the cation's usual distance to its three nearest anions, and their means are over the cations. The mean bond length averages each kind of bond's median. The formation energy is from the elements' crystals and molecules, with no correction. The electrons' responses are plain r²SCAN's. The spectrum is of independent electrons on a finer mesh, with the empty bands raised by HSE06's shift. Tauc's line is fitted where α is 30,000 to 200,000 per cm, and no gap is given where it ends well below the cells' lowest transitions. The index is at 633 nm, from ε∞ in a finite field, with that spectrum's dispersion.", "check_against_measurements": {"summary": "Against measurements on dense films and bulk glasses of oxides and oxynitrides, this method's mean error, and its root-mean-square error in a change, were: density 1% low and 5% (45 cases); Young's modulus 18% low and 21% (29 cases); index 1% high and 3% (34 cases); dielectric constant κ 3% low and 37% (76 cases); Tauc gap 13% low and 23% (31 cases, and 1 with no value). Over amorphous materials of all sorts, they were 1% high and 2% for 50 bond lengths, and 1% high and 13% for 53 coordination numbers. No formation energy or thermal conductivity was compared.", "properties": {"density": {"bar": "met", "least_change_taken_as_resolved": "12%"}, "Young's modulus": {"bar": "missed, with an error in a change of 21% (23% among films), against a bar of 11% and 64% for predicting no change", "least_change_taken_as_resolved": "26%"}, "refractive index": {"bar": "missed, with an error in a change of 4.1% among films, against a bar of 3.5% and 19% for predicting no change", "least_change_taken_as_resolved": "7%"}, "dielectric constant κ": {"bar": "missed, with an error in a change of 37% (45% among films), against a bar of 15% and 90% for predicting no change", "least_change_taken_as_resolved": "57%"}, "Tauc gap": {"bar": "missed, with an error in a change of 23%, against a bar of 9% and 39% for predicting no change", "least_change_taken_as_resolved": "26%"}, "mean bond length": {"bar": "missed, with an error in a change of 2.7% among films, against a bar of 2% and 22% for predicting no change", "least_change_taken_as_resolved": "4%"}, "mean coordination number": {"bar": "missed, with an error in a change of 13% (15% among films), against a bar of 10% and 69% for predicting no change", "least_change_taken_as_resolved": "17%"}}}, "known_limit": "In the comparison with measurements, five of nine films with much La or Zr had a calculated κ of 1.6 to 1.8 times the measured one, though two of LaLuO₃ had a third too little. So a rise in κ that comes from adding either may not be real.", "atoms_in_the_cell": {"La": 20, "O": 62, "Ti": 13, "Y": 4}, "density_g_per_cm3": 5.447, "youngs_modulus_gpa": 89.988, "mean_coordination": 6.486, "mean_bond_length_angstrom": 2.326, "formation_energy_ev_per_atom": -3.654, "bulk_modulus_gpa": 83.699, "shear_modulus_gpa": 34.066, "failures": [], "structure_from_the_learned_potential": {"cubic_cell_side_angstrom": 11.338, "positions_angstrom": {"La": [[4.702, 2.282, 6.726], [4.834, 6.471, 6.021], [8.992, 10.097, 9.393], [5.869, 9.026, 1.538], [5.075, 4.255, 2.307], [6.302, 10.187, 5.491], [9.672, 9.594, 4.29], [6.485, 0.903, 10.627], [6.492, 4.59, 8.955], [10.119, 3.681, 8.258], [1.191, 7.032, 5.517], [8.909, 7.074, 7.073], [0.656, 0.979, 9.504], [8.74, 3.775, 0.5], [7.558, 3.888, 5.339], [0.956, 4.15, 0.35], [10.115, 1.924, 3.447], [10.576, 5.982, 2.687], [3.775, 6.494, 10.561], [0.614, 9.284, 1.11]], "O": [[2.927, 2.833, 5.292], [5.716, 4.355, 6.64], [6.889, 7.944, 6.528], [2.362, 2.28, 10.84], [11.244, 8.184, 3.149], [8.176, 6.416, 2.042], [7.686, 0.289, 3.71], [4.631, 6.648, 1.615], [11.129, 9.87, 8.548], [7.39, 8.661, 3.646], [7.644, 2.848, 10.013], [4.609, 10.857, 0.466], [1.78, 8.617, 7.485], [4.672, 4.234, 11.087], [3.47, 5.214, 3.604], [1.65, 0.058, 7.4], [10.417, 8.338, 10.844], [3.731, 10.281, 8.942], [8.307, 1.424, 1.194], [11.042, 11.21, 5.505], [3.2, 7.681, 4.303], [7.784, 10.128, 0.481], [1.047, 3.094, 8.041], [5.134, 6.554, 8.697], [10.724, 8.501, 6.156], [4.554, 8.872, 6.772], [1.692, 5.661, 9.603], [10.108, 6.303, 9.08], [1.74, 6.229, 1.516], [7.882, 3.216, 2.964], [10.757, 3.015, 10.409], [5.478, 1.84, 1.595], [7.124, 1.625, 6.702], [4.052, 0.053, 6.11], [2.472, 11.263, 3.137], [4.9, 9.88, 3.571], [2.051, 9.811, 5.336], [4.916, 1.893, 9.242], [6.248, 5.686, 4.107], [0.907, 2.242, 3.875], [0.261, 5.614, 7.232], [8.296, 4.866, 7.399], [8.513, 10.503, 6.346], [10.67, 3.611, 1.982], [9.491, 2.436, 5.694], [5.777, 2.423, 4.275], [2.771, 5.729, 6.639], [2.007, 10.974, 0.0], [2.804, 3.164, 2.188], [4.887, 8.538, 10.74], [10.288, 5.708, 0.335], [2.164, 8.402, 10.606], [3.577, 3.996, 8.502], [9.015, 6.297, 4.673], [10.326, 10.896, 2.437], [0.843, 5.041, 4.176], [2.869, 8.766, 2.047], [9.709, 1.12, 8.244], [8.049, 7.981, 9.252], [10.322, 11.263, 11.053], [6.795, 10.63, 8.994], [7.77, 5.625, 10.65]], "Ti": [[2.097, 3.706, 3.907], [9.143, 11.202, 1.065], [8.812, 0.97, 6.668], [1.794, 4.782, 7.903], [0.406, 9.992, 6.835], [3.795, 3.061, 9.981], [3.201, 10.015, 7.121], [3.135, 9.582, 3.706], [9.213, 6.79, 10.531], [3.089, 6.795, 2.59], [3.42, 9.864, 10.657], [7.597, 6.826, 3.644], [6.795, 1.694, 2.964]], "Y": [[3.231, 1.053, 1.417], [1.85, 0.788, 5.178], [5.932, 8.616, 8.662], [0.615, 7.677, 9.187]]}}, "structure_relaxed_by_dft": {"cubic_cell_side_angstrom": 11.312, "positions_angstrom": {"La": [[4.692, 2.268, 6.703], [4.827, 6.445, 6.017], [8.955, 10.061, 9.334], [5.817, 9.025, 1.556], [5.079, 4.239, 2.303], [6.294, 10.197, 5.529], [9.645, 9.555, 4.262], [6.47, 0.888, 10.598], [6.472, 4.592, 8.956], [10.032, 3.609, 8.246], [1.21, 7.063, 5.472], [8.929, 7.061, 7.07], [0.658, 0.942, 9.506], [8.746, 3.727, 0.493], [7.538, 3.865, 5.32], [0.967, 4.136, 0.355], [10.105, 1.894, 3.449], [10.531, 5.966, 2.689], [3.734, 6.503, 10.591], [0.655, 9.218, 1.112]], "O": [[2.909, 2.828, 5.295], [5.704, 4.321, 6.644], [6.864, 7.852, 6.513], [2.368, 2.258, 10.804], [11.269, 8.134, 3.158], [8.16, 6.487, 2.058], [7.757, 0.333, 3.748], [4.677, 6.655, 1.63], [11.087, 9.785, 8.516], [7.337, 8.685, 3.669], [7.679, 2.837, 9.939], [4.603, 10.866, 0.446], [1.783, 8.617, 7.46], [4.629, 4.246, 11.052], [3.475, 5.222, 3.611], [1.591, 0.088, 7.382], [10.394, 8.283, 10.844], [3.655, 10.346, 8.93], [8.285, 1.39, 1.199], [10.952, 11.222, 5.484], [3.267, 7.706, 4.304], [7.745, 10.084, 0.476], [0.965, 3.137, 7.914], [5.083, 6.513, 8.699], [10.704, 8.499, 6.104], [4.561, 8.877, 6.816], [1.696, 5.615, 9.606], [10.027, 6.208, 9.106], [1.807, 6.245, 1.478], [7.869, 3.222, 2.936], [10.762, 2.959, 10.391], [5.494, 1.847, 1.562], [7.099, 1.488, 6.611], [4.013, 0.057, 6.088], [2.426, 11.244, 3.13], [4.904, 9.995, 3.559], [2.027, 9.802, 5.328], [4.961, 1.941, 9.212], [6.238, 5.658, 4.106], [0.922, 2.248, 3.843], [0.288, 5.82, 7.29], [8.281, 4.853, 7.357], [8.508, 10.385, 6.368], [10.67, 3.586, 1.979], [9.468, 2.443, 5.69], [5.76, 2.42, 4.232], [2.754, 5.674, 6.574], [1.982, 10.954, 0.036], [2.83, 3.169, 2.184], [4.862, 8.541, 10.71], [10.274, 5.662, 0.351], [2.14, 8.398, 10.548], [3.507, 3.927, 8.431], [9.006, 6.316, 4.66], [10.329, 10.839, 2.404], [0.837, 5.041, 4.176], [2.947, 8.772, 2.035], [9.666, 1.073, 8.198], [8.026, 7.932, 9.235], [10.264, 11.231, 10.989], [6.755, 10.583, 8.962], [7.725, 5.595, 10.698]], "Ti": [[2.101, 3.714, 3.906], [9.122, 11.135, 1.051], [8.823, 0.904, 6.598], [1.763, 4.796, 7.858], [0.389, 9.975, 6.814], [3.779, 3.059, 9.938], [3.18, 9.996, 7.114], [3.153, 9.609, 3.707], [9.17, 6.761, 10.554], [3.132, 6.799, 2.597], [3.397, 9.86, 10.626], [7.561, 6.845, 3.667], [6.805, 1.683, 2.944]], "Y": [[3.226, 1.056, 1.428], [1.821, 0.809, 5.18], [5.927, 8.555, 8.664], [0.588, 7.593, 9.139]]}}, "run_times": ["melt and quench on the learned potential PET-MAD-S 1.6, 6 runs (99 atoms): 4,592 to 5,140 s each on 4 vCPUs (Intel Xeon).", "r²SCAN+rVV10 relaxation in VASP, 6 runs (99 atoms): 460 to 2,307 s each on 16 vCPUs (AMD EPYC, Intel Xeon).", "r²SCAN response to a field in VASP, 4 runs (99 atoms): 2,383 to 6,697 s each on 16 vCPUs (AMD EPYC).", "r²SCAN+rVV10 force constants in VASP, 4 runs (99 atoms): 926 to 1,180 s each on 16 vCPUs (AMD EPYC, Intel Xeon).", "r²SCAN+rVV10 elastic constants in VASP, 5 runs (99 atoms): 1,305 to 2,932 s each on 16 vCPUs (AMD EPYC, Intel Xeon).", "HSE06 levels in VASP, 4 runs (99 atoms): 371 to 785 s each on 16 vCPUs (AMD EPYC, Intel Xeon).", "r²SCAN optical spectrum in VASP, 4 runs (99 atoms): 846 to 1,480 s each on 16 vCPUs (AMD EPYC, Intel Xeon).", "r²SCAN+rVV10 elastic constants in VASP, with no result: 1,513 s on 16 vCPUs (AMD EPYC)."]}